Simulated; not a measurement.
{"formula": "Mn5Sb4", "space_group": "P-6m2", "property": "magnetocrystalline anisotropy and orbital moments", "method": {"name": "r²SCAN with spin–orbit coupling, in the projected form, by second variation, summed by tetrahedra", "program": "dft", "known_error": "On 20 ferromagnetic metals in our tests, given their measured structures and orders, it had the measured easy direction for 16 and the anisotropy constant within a factor of two for 10, but another order can reverse its sign. r²SCAN has no unique form for spins that can tilt. On 60 random magnets with small cells, in the DFT code but with smearing, older PAW data and coarser k-meshes, the spin–orbit part in its multicollinear form, which we trust less, differed from the projected form's by a median of 21%, and had the other sign for 6. In the projected form, second variation came within 10% of self-consistent runs for 56 of the 58 of those that had both."}, "notes": ["These values belong to the calculated collinear order, which may well not be the real one, and another order would have others.", "The anisotropy field is 2K/M, the magnetic hardness is √(K/μ₀M²), and the bound on the energy product is for a coercivity as large as that field.", "The anisotropy is for 0 K, and includes the dipolar energy. We haven't tested the orbital moments against measurements.", "An element's sites are numbered as they come in the structure.", "The remaining notes are on the crystal's structure and ground state.", "r²SCAN can give a metal moments that are too large, or that the real one lacks, and can choose the wrong order.", "r²SCAN's large moments on Mn made several metals' volumes over 5% too large in our tests."], "caution": "The crystal's structure or ground state is in some doubt; see the notes after the results.", "structure": {"cell": {"a": 4.369, "c": 11.258}, "sites": [["Mn", "1a", 0, 0, 0], ["Mn", "2h", "1/3", "2/3", 0.1193], ["Mn", "2h", "1/3", "2/3", 0.3734], ["Sb", "1e", "2/3", "1/3", 0], ["Sb", "1f", "2/3", "1/3", 0.5], ["Sb", "2g", 0, 0, 0.2483]], "relaxed_in": "r²SCAN", "starting_structure": "a calculated one from the Alexandria database"}, "values": {"anisotropy_constant_MJ_per_m3": 1.63, "anisotropy_energy_meV_per_magnetic_atom": 0.38, "easy_axis": "c", "direction_is_clear_of_the_k_point_error": true, "anisotropy_field_T": 3.6, "magnetic_hardness_parameter": 1.26, "bound_on_the_energy_product_kJ_per_m3": 259, "spin_magnetisation_T": 1.14, "orbital_moments_μB": {"spins along c": {"Mn1": 0.034, "Mn2": 0.028, "Mn3": 0.023, "Sb1": 0.004, "Sb2": 0.022, "Sb3": 0.021}, "spins along a": {"Mn1": 0.041, "Mn2": 0.022, "Mn3": 0.034, "Sb1": 0.01, "Sb2": 0.022, "Sb3": 0.014}}}, "ground_state": {"method": "r²SCAN", "program": "dft", "energy_above_hull_meV_per_atom": 102, "magnetic_order": "ferromagnetic", "kind_of_order_is_decided_in_this_method": false}, "notes_on_the_results": {"notes": ["Spin–orbit coupling is added to the collinear state by second variation. In r²SCAN the spin moments within atomic spheres are Mn1 2.93, Mn2 3.76, Mn3 4.09, Sb1 −0.10, Sb2 −0.16, Sb3 −0.16 μB.", "The easy axis is c. Spins at right angles to it, along a, cost 0.379 meV per magnetic atom more, so K = 1.63 MJ/m³, to within about 0.08 from the k-points and how they are summed.", "In meV per magnetic atom, the energy along a less that along c is made of +0.324 from spin–orbit coupling in second variation with smearing, +0.007 from removing the smearing and +0.049 from the dipolar fields between the atoms (without a sample's shape). Half the change in each element's spin–orbit energy is Mn +0.070, Sb +0.244. That splits what two elements cause together equally between them, and would add up to the first part if second order were exact.", "Orbital moments are means over a site's atoms, projected on orthogonalised (Löwdin) atomic orbitals, in second variation, and positive where parallel to the atom's spin.", "The dipolar part is summed over the spin density of the run without spin–orbit coupling. It leaves out each atom's field on itself, taking an atom to be all the points that lie nearest to it. With touching spheres as the atoms, it would be +0.047 meV per magnetic atom, in place of +0.049.", "In its projected form, r²SCAN sees the spin density only along the direction that is being tested, so a tilt of the spins away from that direction has no exchange field.", "The finest k-mesh has 8,748 points. The directions' energies are summed on it by tetrahedra, which have no smearing but converge more slowly with the k-mesh. The density, the spin and orbital moments and the elements' shares have a Gaussian smearing of 0.1 eV. The PAW data and the cutoff, of 528 eV, are the defaults of the DFT code.", "The remaining notes are on the crystal's structure and ground state.", "Another structure of this formula, one built by analogy with a form of V₅Sb₄, in space group I4/m, lies 30 meV per atom below the crystal.", "The magnetic order is undecided, since the lowest states are too close to rank with confidence."]}, "run_times": {"this_property": ["r²SCAN single point (9 atoms, 324 k-points, spin-polarised): 32 s on 4 vCPUs (Intel Xeon).", "NumPy and SciPy, dipolar sum over the spin density: 6 s on 4 vCPUs (Intel Xeon).", "r²SCAN single point with force-theorem magnetic anisotropy, continued from the converged state, 2 runs (9 atoms, 324 k-points, spin-polarised): 3.7 min (2,592-point k-mesh for the non-self-consistent bands) and 7.6 min (8,748-point k-mesh for the non-self-consistent bands) on 4 vCPUs (Intel Xeon).", "Together these used 48 vCPU-minutes."]}}